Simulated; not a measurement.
{"formula": "BaCePb", "space_group": "P4/nmm", "property": "band gap", "method": {"name": "HSE06, without phonons or spin–orbit coupling", "program": "dft", "known_error": "In our tests HSE06 closed several narrow gaps, of up to 0.3 eV, and an optical one of 0.75 eV. A zero can also be false where the real crystal has a lower symmetry."}, "notes": ["The remaining notes are on the crystal's structure and ground state.", "r²SCAN leaves the 4f electron of trivalent Ce at the Fermi level, which can make an insulator a metal. A partly filled 4f shell has several states in r²SCAN, and a calculation can end in one that is up to 0.1 eV per atom above the lowest.", "r²SCAN can give a metal moments that are too large, or that the real one lacks, and can choose the wrong order."], "caution": "The crystal's structure or ground state is in some doubt; see the notes after the results.", "structure": {"origin_choice": 2, "cell": {"a": 5.099, "c": 9.229}, "sites": [["Ba", "2c", 0.25, 0.25, 0.3574], ["Ce", "2a", 0.75, 0.25, 0], ["Pb", "2c", 0.25, 0.25, 0.7569]], "relaxed_in": "r²SCAN", "starting_structure": "a calculated one from the Open Quantum Materials Database"}, "values": {"band_gap_eV": 0.0}, "ground_state": {"method": "r²SCAN", "program": "dft", "energy_above_hull_meV_per_atom": 15, "band_gap_eV": 0.0, "band_gap_with_spin_orbit_eV": 0.0, "magnetic_order": "ferromagnetic", "kind_of_order_is_decided_in_this_method": false}, "notes_on_the_results": {"notes": ["Neither spin has a gap at the Fermi level in HSE06.", "The remaining notes are on the crystal's structure and ground state.", "The magnetic order is undecided, since an order that lay near or below parallel spins in rougher runs has no final run on this structure.", "The magnetic order is in doubt, since the runs that ranked the orders may have filled the orbitals differently.", "A distortion to a lower symmetry strains the crystal by up to 0.4% and shifts atoms by up to 0.02 Å, which is averaged out in the structure that is given."]}, "run_times": {"this_property": ["r²SCAN relaxation, with its SCF unconverged, 3 runs (12 atoms, spin-polarised): from 3.7 min (96 k-points) to 14 min (256 k-points) on 16 vCPUs (Intel Xeon), summing to 27 min.", "r²SCAN relaxation, 2 runs (12 atoms, 256 k-points, spin-polarised, 2 steps): 16 to 33 min each on 32 vCPUs (Intel Xeon).", "r²SCAN relaxation (12 atoms, 96 k-points, spin-polarised, 8 steps): 80 min on 16 vCPUs (Intel Xeon).", "r²SCAN single point, 4 runs (spin-polarised): from 3.8 min to 8.6 min (both of those: 12 atoms, 128 k-points, light settings) on 16 vCPUs (Intel Xeon), summing to 23 min.", "r²SCAN single point with band energies (6 atoms, 360 k-points, bands at 266 k-points, spin-polarised): 10 min on 16 vCPUs (Intel Xeon).", "HSE06 single point with band energies, 2 runs (6 atoms, 64 k-points, bands at 9 k-points, spin-polarised): 9.2 to 21 min each on 16 vCPUs.", "PBEsol+U single point, 2 runs (6 atoms, 12 k-points, spin-polarised): 15 to 35 s each on 4 vCPUs (Intel Xeon).", "PBEsol+U search for the lowest filling of the orbitals (6 atoms, 12 k-points, spin-polarised, light settings): 23 s on 4 vCPUs (Intel Xeon).", "r²SCAN single point with density of states (6 atoms, 72 k-points, 576-point k-mesh for the density of states, spin-polarised): 3.5 min on 16 vCPUs (Intel Xeon).", "r²SCAN+SOC single point with density of states (6 atoms, 72 k-points, 576-point k-mesh for the density of states): 12 min on 16 vCPUs (Intel Xeon).", "Together these used 76 vCPU-hours."]}}